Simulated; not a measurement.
{"formula": "C", "crystal": "diamond", "space_group": "Fd-3m", "property": "how much a point defect lowers the lattice thermal conductivity", "of": {"defect": "Li on C's site", "site": "8a (0.125, 0.125, 0.125)", "charge": 1, "unpaired_electrons": 2, "guest's_distance_from_that_site_in_r²SCAN_Å": 0.54, "masses_amu": {"Li": 6.9, "C": 12.0}, "1e20_per_cm3_as_percent_of_the_atoms": 0.056}, "series": ["Defects on C's site in diamond, at a charge of +1, as scatterers of heat", "Li on C's site in diamond, at each charge, as a scatterer of heat", "Li on C's site in different crystals, at a charge of +1, as a scatterer of heat"], "method": {"programs": "VASP 6.6.1 for the forces, phono3py 4.13 for three-phonon scattering and the Boltzmann equation, FourPhonon 1.3 for four-phonon scattering, and our own scripts for the sum over the three lowest branches, isotope scattering (by Tamura's formula), relaxations, force constants and T-matrix", "steps": ["The defect's spin and starting structure were taken from a separate search of ours in VASP, among several structures. By that search's energies in r²SCAN, set against HSE06's band edges, this is its stable charge for Fermi levels from 0 to 1.1 eV above the valence-band top, in a gap of 5.3 eV.", "It was relaxed in r²SCAN in supercells of 64 and 216 sites, and from r²SCAN's structure in HSE06 and in PBEsol in 64, each at that method's own lattice constants, in a uniform background charge, with its spin held. Since one k-point can distort a defect in the small supercell, r²SCAN relaxed it there with 4 symmetric ones, and the force that one alone then leaves was taken out of the other two methods' relaxations. Its distances and stretching constants are given for the large supercell in r²SCAN, and for the small one in the other two. ", "In each of those, force constants were calculated for the guest and its first neighbours, and for any far-moved or spin-bearing atoms and their neighbours, by moves of ±0.02 Å, with symmetry used for equivalent atoms. In r²SCAN's small supercell that was done for the nearest 20 atoms, out to about the second neighbours, and every method takes the outer ones' part from there. HSE06 and PBEsol take the change from the small supercell to the large one from r²SCAN. Further out, to about 7 Å, the change in the force constants comes from the defect's strain and the pure crystal's third-order constants.", "Each phonon's rate of scattering is the T-matrix's, which holds to all orders for one defect in an endless crystal (after Mingo and others, 2010). It's averaged over the defect's orientations, multiplied by the concentration, and added to the phonon's other rates. A rate that is given for a frequency is a weighted mean over the phonons within about 12% of it, each scaled to it as the fourth power (or within about 20% and as the square, for the pure crystal's). So near a sharp resonance it can be far from the rate at that very frequency. Mass and bonds interfere, so their separate parts don't add up to the whole. A resonance here is a frequency at which one scattering channel's phase shift rises through an odd multiple of π/2, where that channel scatters as strongly as it can. It may be sharp or very broad, and is counted only if the shift goes on by at least 0.1π before it falls back. The shifts are found with the crystal's spectrum smoothed over about 0.2% of its highest frequency, so a resonance that needs a sharper feature of that spectrum, such as a flat band's edge, isn't counted. In 200 tests on coarser grids of frequencies and wavevectors, 96% gave the same result within 3%. In the others the lowest resonance moved by up to 60%, or was found on only one grid.", "The pure crystal was relaxed in each method, at 0 K and with no thermal expansion. HSE06's was relaxed in r²SCAN with the hybrid's change in the forces and stress added, as found in a supercell of 64 atoms.", "Its harmonic force constants come from moving each atom by ±0.02 Å, in r²SCAN in a supercell of 216 atoms. HSE06's and PBEsol's are those, plus the method's own difference from r²SCAN in 64 atoms. Each supercell has one k-point, away from Γ, and a cutoff of 420 eV.", "Its third- and fourth-order constants were fitted to the forces in small, randomly shaken supercells, in r²SCAN and in PBEsol. HSE06 has no fit of its own. It takes r²SCAN's, with the third order multiplied by 1.06, the ratio of the two methods' cubic forces in one shaken supercell.", "The conductivity is the lattice's alone, with three-phonon, four-phonon and natural isotope scattering, and is a mean over directions unless one is named. Relaxation times were summed over a mesh of 29,791 wavevectors, except in the three lowest branches, which our own script summed over 6,000 distinct ones that crowd towards Γ. There the three- and four-phonon rates are interpolated, with the three-phonon ones near Γ calculated on meshes two and four times as fine. For longer waves than were calculated, both are taken to fall as the square of the frequency. What the full solution of the Boltzmann equation adds to the relaxation times' result was taken from a mesh of 9,261 wavevectors, and the tunnelling between branches was added."], "known_error": "This method missed our pass mark against measurements at 300 K. For 11 impurities that give few free carriers, r²SCAN's added thermal resistivity is typically off by a factor of 1.6, either way, where the mark was 1.5. The worst three are off by 2.5 to 3, and the conductivity itself typically by 22%. Of 21 pairs of their samples that differ clearly, 15 are in the right order. A twelfth impurity gave no result. It's much worse for dopants that give free carriers. For five in Si, 3C-SiC and GaN, the measured added resistivity is typically four times r²SCAN's, and can be far more, probably because the carriers' own scattering is left out. So these values aren't those of a crystal with that many free carriers. The change in the force constants is cut off beyond the nearest atoms, in every method alike. Against r²SCAN's own forces for a frozen sound wave, on ten dopants, that put the bonds' part of the scattering off by about 10% in the middle of the acoustic band, and by a typical factor of 1.5 (2.7 at worst) at the lowest frequencies tested, either way. Against published calculations of 12 defects, r²SCAN's added resistivity is within 40% for nine. For three shallow dopants it's about two to four times smaller than theirs, which we haven't explained."}, "results": {"r²SCAN": {"mean_conductivity_at_300_K_without_free_carriers_W_per_m_K": {"pure": 2250, "1e17 per cm³": 2240, "1e18 per cm³": 2110, "1e19 per cm³": 1480, "1e20 per cm³": 593, "1e21 per cm³": 205}, "defects_per_cm3_that_lower_it_by": {"a tenth": 1.7e+18, "half": 2.3e+19}, "with_1e20_defects_per_cm3": {"fall_at_300_K_percent": 74, "added_thermal_resistivity_at_300_K_m_K_per_kW": 1.2, "conductivity_at_300_K_with_part_of_the_scattering_W_per_m_K": {"the change of mass alone": 1910, "the change of the bonds alone": 572}, "other_conductivities_W_per_m_K": {"at 200 K": {"pure": 4770, "with_defects": 1120}, "at 400 K": {"pure": 1540, "with_defects": 485}, "at 600 K": {"pure": 964, "with_defects": 409}, "with boundaries that limit free paths to 20 nm, at 300 K": {"pure": 77.9, "with_defects": 61.2}, "with boundaries that limit free paths to 100 nm, at 300 K": {"pure": 314, "with_defects": 159}, "with boundaries that limit free paths to 1000 nm, at 300 K": {"pure": 1220, "with_defects": 316}}, "below_which_half_of_the_heat_is_carried_by_relaxation_times_at_300_K": {"frequency_THz": {"pure": 14}, "free_path_nm": {"pure": 500}}, "mean_scattering_rates_of_phonons_at_300_K_per_ns": {"4 THz": {"by_their_mass_alone": 0.0074}, "6 THz": {"by_their_mass_alone": 0.038, "in_the_pure_crystal": 8.7}, "8 THz": {"by_their_mass_alone": 0.12, "in_the_pure_crystal": 13}, "12 THz": {"by_their_mass_alone": 0.66, "in_the_pure_crystal": 19}, "16 THz": {"by_their_mass_alone": 2.7}, "24 THz": {"by_their_mass_alone": 14, "in_the_pure_crystal": 40}}}, "lowest_resonance": {"frequency_THz": 5.1}, "the_guest's_neighbours": [{"to": "3 C", "distance_Å": 1.73, "stretching_constant_eV_per_Å2": 13.9}, {"to": "1 C", "distance_Å": 2.17, "stretching_constant_eV_per_Å2": 2.2}], "C's_neighbours_in_the_pure_crystal": [{"to": "4 C", "distance_Å": 1.54, "stretching_constant_eV_per_Å2": 13.8}], "principal_stiffnesses_against_moving_that_atom_alone_eV_per_Å2": {"Li": [1.7, 19.3, 19.5], "C in the pure crystal": [46.2, 46.2, 46.2]}}, "HSE06": {"mean_conductivity_at_300_K_without_free_carriers_W_per_m_K": {"pure": 2510, "1e17 per cm³": 2490, "1e18 per cm³": 2350, "1e19 per cm³": 1630, "1e20 per cm³": 660, "1e21 per cm³": 230}, "defects_per_cm3_that_lower_it_by": {"a tenth": 1.6e+18, "half": 2.2e+19}, "with_1e20_defects_per_cm3": {"fall_at_300_K_percent": 74, "added_thermal_resistivity_at_300_K_m_K_per_kW": 1.1, "conductivity_at_300_K_with_part_of_the_scattering_W_per_m_K": {"the change of mass alone": 2140, "the change of the bonds alone": 630}, "other_conductivities_W_per_m_K": {"at 200 K": {"pure": 5440, "with_defects": 1270}, "at 400 K": {"pure": 1700, "with_defects": 530}, "at 600 K": {"pure": 1060, "with_defects": 446}, "with boundaries that limit free paths to 20 nm, at 300 K": {"pure": 79.3, "with_defects": 62.4}, "with boundaries that limit free paths to 100 nm, at 300 K": {"pure": 323, "with_defects": 163}, "with boundaries that limit free paths to 1000 nm, at 300 K": {"pure": 1300, "with_defects": 326}}, "below_which_half_of_the_heat_is_carried_by_relaxation_times_at_300_K": {"frequency_THz": {"pure": 14}, "free_path_nm": {"pure": 580}}, "mean_scattering_rates_of_phonons_at_300_K_per_ns": {"4 THz": {"by_their_mass_alone": 0.007, "in_the_pure_crystal": 3.3}, "6 THz": {"by_their_mass_alone": 0.036, "in_the_pure_crystal": 6.9}, "8 THz": {"by_their_mass_alone": 0.12, "in_the_pure_crystal": 11}, "12 THz": {"by_their_mass_alone": 0.63, "in_the_pure_crystal": 17}, "16 THz": {"by_their_mass_alone": 2.6, "in_the_pure_crystal": 19}, "24 THz": {"by_their_mass_alone": 13}}}, "lowest_resonance": {"frequency_THz": 6.3}, "the_guest's_neighbours": [{"to": "3 C", "distance_Å": 1.72}, {"to": "1 C", "distance_Å": 2.24}], "C's_neighbours_in_the_pure_crystal": [{"to": "4 C", "distance_Å": 1.53, "stretching_constant_eV_per_Å2": 15.6}], "principal_stiffnesses_against_moving_that_atom_alone_eV_per_Å2": {"Li": [2.2, 20.2, 20.2], "C in the pure crystal": [48.9, 48.9, 48.9]}}, "PBEsol": {"mean_conductivity_at_300_K_without_free_carriers_W_per_m_K": {"pure": 2220, "1e17 per cm³": 2210, "1e18 per cm³": 2080, "1e19 per cm³": 1450, "1e20 per cm³": 572, "1e21 per cm³": 195}, "defects_per_cm3_that_lower_it_by": {"a tenth": 1.7e+18, "half": 2.2e+19}, "with_1e20_defects_per_cm3": {"fall_at_300_K_percent": 74, "added_thermal_resistivity_at_300_K_m_K_per_kW": 1.3, "conductivity_at_300_K_with_part_of_the_scattering_W_per_m_K": {"the change of mass alone": 1900, "the change of the bonds alone": 555}, "other_conductivities_W_per_m_K": {"at 200 K": {"pure": 4770, "with_defects": 1080}, "at 400 K": {"pure": 1510, "with_defects": 469}, "at 600 K": {"pure": 934, "with_defects": 395}, "with boundaries that limit free paths to 20 nm, at 300 K": {"pure": 79.5, "with_defects": 62.0}, "with boundaries that limit free paths to 100 nm, at 300 K": {"pure": 319, "with_defects": 158}, "with boundaries that limit free paths to 1000 nm, at 300 K": {"pure": 1210, "with_defects": 303}}, "below_which_half_of_the_heat_is_carried_by_relaxation_times_at_300_K": {"frequency_THz": {"pure": 14}, "free_path_nm": {"pure": 490}}, "mean_scattering_rates_of_phonons_at_300_K_per_ns": {"4 THz": {"by_their_mass_alone": 0.0078}, "6 THz": {"by_their_mass_alone": 0.04, "in_the_pure_crystal": 8.2}, "8 THz": {"by_their_mass_alone": 0.13, "in_the_pure_crystal": 13}, "12 THz": {"by_their_mass_alone": 0.71, "in_the_pure_crystal": 19}, "16 THz": {"by_their_mass_alone": 3.2, "in_the_pure_crystal": 22}, "24 THz": {"by_their_mass_alone": 14, "in_the_pure_crystal": 42}}}, "lowest_resonance": {"frequency_THz": 7.1}, "the_guest's_neighbours": [{"to": "3 C", "distance_Å": 1.72}, {"to": "1 C", "distance_Å": 2.19}], "C's_neighbours_in_the_pure_crystal": [{"to": "4 C", "distance_Å": 1.54, "stretching_constant_eV_per_Å2": 14.2}], "principal_stiffnesses_against_moving_that_atom_alone_eV_per_Å2": {"Li": [2.5, 19.3, 19.6], "C in the pure crystal": [45.1, 45.1, 45.1]}}}, "structure": {"host": {"cell_in_Å": {"r²SCAN": {"a": 3.561}, "HSE06": {"a": 3.543}, "PBEsol": {"a": 3.555}}, "sites_in_r²SCAN": [["C", "8a", 0.125, 0.125, 0.125]], "origin_choice": 2, "starting_structure": "a measured one from the Crystallography Open Database"}, "the_guest's_place_in_r²SCAN_as_fractions_of_the_cell": [0.211, 0.214, 0.214], "nearby_atoms_in_r²SCAN_in_Å_from_the_guest_with_x_along_a_and_y_in_the_plane_of_a_and_b": [["Li", 0.0, 0.0, 0.0], ["C", 0.72, -1.4, 0.71], ["C", 0.72, 0.71, -1.4], ["C", -1.4, 0.72, 0.72], ["C", -0.33, 1.47, 1.47], ["C", 1.48, 1.47, -0.34], ["C", 1.48, -0.34, 1.47], ["C", -1.25, -1.26, -1.26], ["C", 2.36, 0.56, 0.56], ["C", 0.57, 0.56, 2.36], ["C", 0.57, 2.36, 0.56], ["C", -2.12, -0.31, 1.48], ["C", -0.3, 1.48, -2.13], ["C", -2.12, 1.48, -0.31], ["C", -0.3, -2.13, 1.48], ["C", 1.49, -0.31, -2.13], ["C", 1.49, -2.13, -0.31]]}, "notes": {"on all the methods": ["These values are for this defect alone, spread at random, with no clusters or precipitates. The higher concentrations may be far more than the crystal can dissolve.", "A charged defect comes with free carriers or with other defects that balance its charge, and their own scattering is left out, as is any heat that carriers conduct. For a shallow dopant, the free carriers can scatter more than the dopant does.", "Scattering by the defect's spin, or by its hopping between equivalent distortions, is left out.", "In r²SCAN the guest has moved 0.5 Å off the site of the C that it replaces, so it isn't a plain substitution.", "Spin–orbit coupling is left out.", "In r²SCAN, the added resistivity at 1e20 per cm³ changes by 0.96% without the finest mesh of wavevectors, by relaxation times, and by 2.8% if the second neighbours' own force constants come from the strain alone.", "In the small supercell, one k-point leaves a force of up to 0.24 eV/Å in r²SCAN on the structure that was relaxed with several. So the defect feels its periodic images strongly there, and the other methods' differences from r²SCAN are less sure.", "The pure crystal's own force constants and scattering rates were calculated once beforehand, in 65 core-hours, which the runs below leave out.", "VASP prints its BRMIX warning once in a charged cell's first, rough run, since that starts from neutral atoms' density. That one is harmless."], "on r²SCAN": ["The guest is held so loosely that it would move by 0.18 Å (root mean square) along its softest direction at 300 K, against 0.03 Å in the pure crystal. Harmonic force constants describe that poorly, so these values are rough."], "on HSE06": ["One distortion of the atoms around the defect is nearly unstable, with 2.5% of its stiffness in the pure crystal. Small errors in the force constants then matter much, so these values are rough."], "on PBEsol": ["One distortion of the atoms around the defect is nearly unstable, with 3.6% of its stiffness in the pure crystal. Small errors in the force constants then matter much, so these values are rough."]}, "run_times": ["r²SCAN relaxation in VASP, 2 runs (64 to 216 atoms): 574 to 950 s each on 32 vCPUs (AMD EPYC, Intel Xeon).", "r²SCAN relaxation in VASP (64 atoms): 49 s on 16 vCPUs (Intel Xeon).", "r²SCAN force constants in VASP, 2 runs (64 atoms): 183 to 2,023 s each on 16 vCPUs (AMD EPYC, Intel Xeon).", "the change in the force constants, and the supercell's stability, 4 runs: 1 to 2 s each on 4 vCPUs (AMD EPYC, Intel Xeon).", "r²SCAN force constants in VASP, 4 runs (216 atoms): 798 to 975 s each on 32 vCPUs (AMD EPYC, Intel Xeon).", "the T-matrix, and the Boltzmann equation in phono3py, 3 runs: 316 to 425 s each on 16 vCPUs (AMD EPYC, Intel Xeon).", "the scattering's phase shifts, for any resonances, 3 runs: 94 to 97 s each on 16 vCPUs (AMD EPYC).", "HSE06 relaxation in VASP (64 atoms): 424 s on 16 vCPUs (AMD EPYC).", "HSE06 single point, with the orbitals' phases, in VASP (64 atoms): 109 s on 16 vCPUs (Intel Xeon).", "HSE06 force constants in VASP (64 atoms): 1,478 s on 16 vCPUs (Intel Xeon).", "PBEsol relaxation in VASP (64 atoms): 77 s on 16 vCPUs (Intel Xeon).", "PBEsol force constants in VASP (64 atoms): 466 s on 16 vCPUs (AMD EPYC)."]}